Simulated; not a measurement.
{"formula": "Pd2AgAu3", "space_group": "Fddd", "property": "Mössbauer parameters", "of": {"nucleus": "197Au"}, "method": {"name": "r²SCAN", "program": "dft", "known_error": "Those of linear gold(I) were 11 to 38% too small, and those of square-planar gold(III) up to 1.9 mm/s off, most of all where the measured one is near zero."}, "notes": ["Spin–orbit coupling is left out, which can move the gradients at and beside Au. In our tests it moved some heavy elements' by next to nothing, and Bi's in Bi₂Se₃ by over half."], "caution": "Some of these results are doubtful; see the notes after them.", "values": {"sites": {"Au1": {"isomer_shift_mm_per_s": null, "quadrupole_splitting_mm_per_s": 0.53, "Vzz_1e21_V_per_m2": 4.97, "asymmetry": 0.24, "Vzz_axis": "along a (towards a neighbouring Ag)"}, "Au2": {"isomer_shift_mm_per_s": null, "quadrupole_splitting_mm_per_s": -0.46, "Vzz_1e21_V_per_m2": -4.31, "asymmetry": 0.12, "Vzz_axis": "at 31° to its shortest bond (to Pd)"}}}, "structure": {"origin_choice": 2, "cell": {"a": 5.705, "b": 8.117, "c": 17.122}, "sites": [["Pd", "16g", 0.125, 0.125, 0.4596], ["Ag", "8a", 0.125, 0.125, 0.125], ["Au", "8b", 0.125, 0.125, 0.625], ["Au", "16g", 0.125, 0.125, 0.2925]], "relaxed_in": "r²SCAN", "starting_structure": "a calculated one from the Alexandria database"}, "ground_state": {"method": "r²SCAN", "program": "dft", "energy_above_hull_meV_per_atom": 0, "magnetic_order": "none"}, "notes_on_the_results": {"notes": ["The parameters are for atoms at rest. Velocities are for the γ ray of 77.3 keV. The splitting has the sign of eQVzz, for the ground level's tabulated quadrupole moment Q of +547 mb (Stone, IAEA, INDC(NDS)-0833, 2021). A site's number counts its element's sites in the structure's order.", "At Au1 the isomer shift comes out as +0.40 mm/s.", "At Au1, a coarser mesh of k-points changes the quadrupole splitting by 0.03 mm/s.", "At Au2 the isomer shift comes out as +0.31 mm/s.", "At Au2, a coarser mesh of k-points changes the quadrupole splitting by 0.03 mm/s.", "By Löwdin's projections in the DFT code, Au1's d orbitals hold 9.75 electrons, and dxy + dx²−y² − (dxz + dyz)/2 − dz² is −0.01, with z along the axis of Vzz; Au2's d orbitals hold 9.77 electrons, and dxy + dx²−y² − (dxz + dyz)/2 − dz² is +0.01, with z along the axis of Vzz. These counts move charge from anions to cations, so they compare only between sites with like neighbours, and to about 0.03 electron. A positive imbalance makes Vzz more positive, but uneven p orbitals, which aren't counted, often outweigh it.", "The isomer shift is against a source in Pt, from the density at the nucleus by a straight line that is fitted to the measured shifts of 12 sites. It misses those by nearly a fifth of their range, so the shift isn't given as a value."]}, "run_times": {"this_property": ["r²SCAN single point with electric field gradients (12 atoms, 1,008 k-points): 53 s on 4 vCPUs (Intel Xeon).", "r²SCAN single point with electric field gradients on a coarser k-mesh as a check (12 atoms, 432 k-points): 42 s on 4 vCPUs (Intel Xeon).", "r²SCAN single point (12 atoms, 432 k-points): 38 s on 4 vCPUs (AMD EPYC).", "Together these used 8.9 vCPU-minutes."]}}